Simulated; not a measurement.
{"formula": "Mg2Ag3Al", "space_group": "Cmmm", "property": "optical response and colour of a metal", "method": {"name": "r²SCAN", "program": "dft", "known_error": "In our tests on 21 metals, its reflectance near 633 nm missed the measured one by 4 percentage points in the median, but by 19 to 28 in copper, TiN and AuAl₂, and in an earlier test by 38 in VN."}, "notes": ["The spectrum is that of independent particles, without local fields or spin–orbit coupling. The free electrons' damping isn't calculated, but taken as 0.1 eV. The transitions between bands are smeared by 0.1 eV, and their lifetimes, which would smooth peaks and dips, are left out.", "A reflectance is a flat surface's at normal incidence, and the colour is that of its mirror reflection in daylight. They and ε are means over polarisations. The film is free-standing and has that mean ε, and the sunlight is AM1.5G. The sphere is far smaller than the wavelength, and a value for a range is a mean over photon energy. The dip is the lowest clear local minimum from 390 to 750 nm, and its place is only rough.", "r²SCAN puts the filled d bands of Ag too high, so any transitions from them begin too low, in a true metal by some tenths of an eV.", "The lowest plasmon is taken as the first energy at which ε₁ rises through zero with an ε₂ under 2, or under 5 if that zero is sharp. The strongest peak of energy loss can lie far higher. Over 8 eV ε₁ often grazes zero, so the plasmon can be many eV wide, and another zero could have counted. Its energy hasn't been tested against measurement."], "structure": {"cell": {"a": 4.584, "b": 13.789, "c": 6.559}, "sites": [["Mg", "2a", 0, 0, 0], ["Mg", "2d", 0, 0, 0.5], ["Mg", "4i", 0, 0.335, 0], ["Ag", "4l", 0, 0.5, 0.2571], ["Ag", "8n", 0, 0.1714, 0.2643], ["Al", "4j", 0, 0.3367, 0.5]], "relaxed_in": "r²SCAN", "starting_structure": "a calculated one from the Alexandria database"}, "values": {"unscreened_plasma_energy_of_free_electrons_eV": 7.15, "least_unscreened_plasma_energy_over_polarisations_eV": 6.9, "polarisation_of_plasmon_and_onset": "none, as they are those of the mean ε", "lowest_plasmon_eV": 8.86, "interband_onset_eV": null, "reflectance_percent": {"450 nm": 76, "550 nm": 67, "633 nm": 63, "650 nm": 62}, "permittivity_at_633_nm": {"ε1": -6.4, "ε2": 26}, "dip_in_reflectance": {"wavelength_nm": 740, "reflectance_percent": 57}, "interband_ε2": {"0.5 eV": 49, "0.75 eV": 19, "1 eV": 11, "1.25 eV": 11, "1.5 eV": 14, "2 eV": 26, "3 eV": 8.3, "5 eV": 2.1}, "plasmonic_quality_−ε1/ε2_at_633_nm": 0.24, "colour_CIELAB": {"L*": 86, "a*": -1, "b*": -7, "C*": 7}, "sunlight_absorbed_by_an_opaque_piece_percent": 26, "daylight_through_a_10_nm_film_percent": 15, "width_of_hyperbolic_range_eV": 0.0, "absorption_of_a_small_sphere_in_water_um2_per_um3": {"400 to 700 nm": 10, "700 to 1350 nm": 5.2}, "mean_interband_ε2_from_800_to_2500_nm": 17}, "ground_state": {"method": "r²SCAN", "program": "dft", "energy_above_hull_meV_per_atom": 11, "magnetic_order": "none"}, "notes_on_the_results": {"notes": ["The free electrons' plasma energy is 7.15 eV (7.6 along a, 6.9 along b and 7.0 along c). With the transitions between bands, the lowest plasmon lies at 8.86 eV, where the mean ε₁ rises through zero and ε₂, with the free electrons' part, is 1.6.", "Up to 8 eV, the mean ε₂ of the transitions between bands has a local peak of 26 at 2.0 eV. It is already over 1 at 0.3 eV, the lowest energy that is looked at, so no onset is given. A clear window, in which it stays under 1 just above the plasmon, is looked for only where the plasmon lies under 5 eV.", "Between 0.5 and 5 eV, a small sphere of it in water absorbs with its most prominent peak at 1.58 eV, where its cross-section for each volume is 9.8 μm² per μm³ and ε is −5.6 + 16i for the polarisation that absorbs most. By 5 eV that cross-section has risen further, to 247. The sphere's plasmon needs ε₁ near −3.5 and a small ε₂."]}, "run_times": {"this_property": ["r²SCAN single point with independent-particle optics (12 atoms, 320 k-points, 80-point k-mesh for the optics, 144 bands, k·p interpolation between the k-points): 2.3 min on 4 vCPUs (AMD EPYC)."]}}